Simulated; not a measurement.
{"formula": "TiVMoZn", "space_group": "P4mm", "property": "relaxed structure and formation energy", "method": {"name": "r²SCAN", "program": "dft", "known_error": "On magnetic metals in our tests, it missed measured formation enthalpies by 0.08 eV per atom and volumes by 2% on average. Its competing phases and elements may have used any of our builds. Put on one zero, their energies agreed within 0.13 meV per atom in nine of ten, but about one magnetic run in fifty ended in another state."}, "notes": ["A learned potential took the relaxation's first steps, and DFT finished it. No distortion of lower symmetry was looked for, except any that an order of spins or orbitals brings, so the crystal may be unstable against one.", "The hull is built from a list of measured and predicted phases of these elements, in the same method. Most of those were relaxed by a learned potential and then loosely by DFT, which in a few left the potential's cell as it was.", "In our tests the cohesive energies of 22 transition metals missed by 0.4 eV per atom on average, and a compound carries its elements' errors in proportion.", "The states at the Fermi level are averaged over about 0.1 eV.", "Our list of phases has no other structure of this formula, so none was compared.", "r²SCAN can give a metal moments that are too large, or that the real one lacks, and can choose the wrong order."], "structure": {"cell": {"a": 3.163, "c": 5.931}, "sites": [["Ti", "1a", 0, 0, 0], ["V", "1a", 0, 0, 0.4836], ["Mo", "1b", 0.5, 0.5, 0.2556], ["Zn", "1b", 0.5, 0.5, 0.7363]], "relaxed_in": "r²SCAN", "before_relaxation": {"source": "a calculated one from the Alexandria database", "space_group": "P4mm", "cell": {"a": 3.177, "c": 5.968}, "sites": [["Ti", "1a", 0, 0, 0], ["V", "1a", 0, 0, 0.4827], ["Mo", "1b", 0.5, 0.5, 0.2549], ["Zn", "1b", 0.5, 0.5, 0.7356]]}}, "values": {"formation_energy_eV_per_atom": -0.142, "energy_above_hull_meV_per_atom": 55, "cohesive_energy_eV_per_atom": 4.26, "band_gap_eV": 0.0, "states_at_fermi_level_per_eV_per_atom": 0.8, "unenhanced_sommerfeld_coefficient_mJ_per_K2_per_mol_of_atoms": 1.89, "density_g_per_cm3": 7.28, "volume_Å3_per_atom": 14.83, "magnetic_order": "antiferromagnetic", "kind_of_order_is_decided_in_this_method": true, "net_moment_μB_per_formula_unit": 0.0, "dimensions_of_bonding": 3, "is_polar": true, "nearest_neighbours_Å": {"V–Mo": 2.61, "V–Zn": 2.69, "Ti–Mo": 2.7}, "neighbours": {"Ti": "4 Mo at 2.70 Å, 4 Zn at 2.73 Å, 2 V at 2.87 and 3.06 Å and 4 Ti at 3.16 Å", "V": "4 Mo at 2.61 Å, 4 Zn at 2.69 Å, 2 Ti at 2.87 and 3.06 Å and 4 V at 3.16 Å", "Mo": "4 V at 2.61 Å, 4 Ti at 2.70 Å, 2 Zn at 2.85 and 3.08 Å and 4 Mo at 3.16 Å", "Zn": "4 V at 2.69 Å, 4 Ti at 2.73 Å, 2 Mo at 2.85 and 3.08 Å and 4 Zn at 3.16 Å"}, "lowest_mixture_of_other_formulas": [{"formula": "VMo", "space_group": "Pm-3m", "share_of_atoms": 0.5, "formation_energy_eV_per_atom": -0.13, "structure_is_from": "OQMD"}, {"formula": "TiZn", "space_group": "P4/mmm", "share_of_atoms": 0.5, "formation_energy_eV_per_atom": -0.263, "structure_is_by_analogy": true}], "energy_above_that_mixture_meV_per_atom": 55}, "notes_on_the_results": {"notes": ["The formation energy is relative to ω-Ti (lower in r²SCAN than its usual form), bcc V, bcc Mo and hcp Zn."]}, "run_times": {"relaxation_and_ground_state": ["The learned potential PET-OMat, first guess at the structure, which DFT may not use (4 atoms): 10 s on 4 vCPUs (AMD EPYC).", "r²SCAN single point, 6 runs: from 6 s (4 atoms, 512 k-points, light settings) to 18 s (8 atoms, 256 k-points, spin-polarised, light settings) on 4 vCPUs (AMD EPYC), summing to 73 s.", "r²SCAN single point (8 atoms, 1,944 k-points, spin-polarised): 27 s on 16 vCPUs (AMD EPYC).", "r²SCAN relaxation (4 atoms, 648 k-points, spin-polarised, 5 steps): 24 s on 4 vCPUs (AMD EPYC).", "r²SCAN relaxation, 3 runs (spin-polarised, 5 steps): from 20 s (8 atoms, 400 k-points) to 35 s (4 atoms, 3,584 k-points) on 16 vCPUs (AMD EPYC), summing to 85 s.", "r²SCAN single point, 2 runs (8 atoms, 256 k-points, spin-polarised, light settings): 97 s to 2.7 min each on 4 vCPUs (AMD EPYC).", "r²SCAN single point with band energies (8 atoms, 1,944 k-points, bands at 172 k-points, spin-polarised): 29 s on 16 vCPUs (AMD EPYC).", "Together these used 62 vCPU-minutes."]}}